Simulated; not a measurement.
{"formula": "Hf3Ni12Zn", "space_group": "P4/mmm", "property": "electric field gradients and quadrupole couplings", "method": {"name": "r²SCAN", "program": "our DFT code", "known_error": "In our tests on 74 crystals, none a known magnet or with a U, 83 quadrupole couplings lay typically 10% from the measured ones, but small ones can be far off, and in four salts with nearly degenerate d orbitals Fe's Mössbauer splittings were mostly 1.6 to 3 times too large."}, "notes": ["The gradients are for atoms at rest. Vzz is the tensor's principal value of largest size. A coupling is the size of eQVzz/h, for the isotope's tabulated quadrupole moment Q (Stone, IAEA, INDC(NDS)-0833, 2021). A site's number counts its element's sites in the structure's order.", "Spin–orbit coupling is left out, which can move the gradients at and beside Hf. In our tests it moved some heavy elements' by next to nothing, and Bi's in Bi₂Se₃ by over half.", "The gradients are those of the magnetic state, whose order, uneven filling of the orbitals or slight distortion can give a site a gradient or an asymmetry that the structure's symmetry forbids. Where it makes a site's atoms differ, the largest is given. An NQR line leaves out the hyperfine field of that order, which would split it.", "The remaining notes are on the crystal's structure and ground state.", "r²SCAN can give a metal moments that are too large, or that the real one lacks, and can choose the wrong order."], "caution": "Some of these results are doubtful; see the notes after them.", "values": {"sites": {"Hf1": {"Vzz_1e21_V_per_m2": 0.72, "asymmetry": 0.0, "isotope": "177Hf", "quadrupole_coupling_size_MHz": 58.9, "highest_NQR_line_MHz": 12.6}, "Hf2": {"Vzz_1e21_V_per_m2": 0.69, "asymmetry": 0.0, "isotope": "177Hf", "quadrupole_coupling_size_MHz": 56.1, "highest_NQR_line_MHz": 12.0}, "Ni1": {"Vzz_1e21_V_per_m2": -3.78, "asymmetry": 0.0, "isotope": "61Ni", "quadrupole_coupling_size_MHz": 14.8, "highest_NQR_line_MHz": 7.41}, "Ni2": {"Vzz_1e21_V_per_m2": 2.69, "asymmetry": 0.0, "isotope": "61Ni", "quadrupole_coupling_size_MHz": 10.5, "highest_NQR_line_MHz": 5.27}, "Ni3": {"Vzz_1e21_V_per_m2": -3.94, "asymmetry": 0.0, "isotope": "61Ni", "quadrupole_coupling_size_MHz": 15.4, "highest_NQR_line_MHz": 7.72}, "Ni4": {"Vzz_1e21_V_per_m2": -3.32, "asymmetry": 0.14, "isotope": "61Ni", "quadrupole_coupling_size_MHz": 13.0, "highest_NQR_line_MHz": 6.52}, "Ni5": {"Vzz_1e21_V_per_m2": -1.47, "asymmetry": 0.33, "isotope": "61Ni", "quadrupole_coupling_size_MHz": 5.75, "highest_NQR_line_MHz": 2.93}, "Zn": {"Vzz_1e21_V_per_m2": -0.06, "asymmetry": 0.0, "Vzz_axis": "along c", "isotope": "67Zn", "quadrupole_coupling_size_MHz": 0.182, "highest_NQR_line_MHz": 0.054}}}, "structure": {"cell": {"a": 3.673, "c": 14.464}, "sites": [["Hf", "1a", 0, 0, 0], ["Hf", "2g", 0, 0, 0.2585], ["Ni", "1c", 0.5, 0.5, 0], ["Ni", "1d", 0.5, 0.5, 0.5], ["Ni", "2h", 0.5, 0.5, 0.2549], ["Ni", "4i", 0, 0.5, 0.1278], ["Ni", "4i", 0, 0.5, 0.3848], ["Zn", "1b", 0, 0, 0.5]], "relaxed_in": "r²SCAN", "starting_structure": "a calculated one from the Alexandria database"}, "ground_state": {"method": "r²SCAN", "program": "our DFT code", "energy_above_hull_meV_per_atom": 17, "magnetic_order": "ferromagnetic", "kind_of_order_is_decided_in_this_method": false}, "notes_on_the_results": {"notes": ["At Zn, a coarser mesh of k-points changes the gradient by 24%.", "The gradient at Ni1, Ni2, Ni3, Ni4 and Ni5 is less sure than the known error says. In our repeats of gradients over 0.3 × 10²¹ V/m² that passed our other checks, our DFT code's and VASP's sizes differed by over a quarter at 17 of 48 sites of Ni and 12 of 44 of Ir, against 4% of all others.", "At Hf1, Hf2, Ni1, Ni2, Ni3, Ni4 and Ni5, a coarser mesh of k-points may change the gradient by up to a quarter, or by 0.04 × 10²¹ V/m² where it is small.", "The remaining notes are on the crystal's structure and ground state.", "The magnetic order is undecided, since the lowest states are too close to rank with confidence."]}, "run_times": {"this_property": ["Our DFT code, r²SCAN single point with electric field gradients, 2 runs (16 atoms, spin-polarised): 67 s (484 k-points) and 69 s (972 k-points) on 16 vCPUs."]}}